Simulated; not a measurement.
{"formula": "GaAlBi", "space_group": "P-1", "property": "plasma frequency and Fermi velocity", "method": {"name": "r²SCAN", "program": "The DFT code and BoltzTraP2 26.3.1", "known_error": "In our tests on 28 metals, its plasma frequencies missed the measured ones by 13% in the median and were mostly too high, most of all in the magnets Fe and FeSn, at 1.7 and 2.6 times the measured."}, "notes": ["BoltzTraP2 interpolated the bands from 16927 irreducible k-points. The sums over the Fermi surface are at 300 K, without spin–orbit coupling. The plasma frequency is Drude's, unscreened. All electrons are taken to have one mean free path λ, which isn't calculated. Correlations that make electrons heavier are left out."], "values": {"plasma_frequency_eV": 6.33, "rms_fermi_velocity_1e5_m_per_s": 9.8, "resistivity_times_mean_free_path_1e-16_ohm_m2": 13.2, "lowest_plasma_frequency_eV": 4.89, "highest_plasma_frequency_eV": 7.93, "resistivity_times_mean_free_path_along_best_axis_1e-16_ohm_m2": 9.04, "resistivity_times_mean_free_path_along_worst_axis_1e-16_ohm_m2": 19.7}, "structure": {"cell": {"a": 4.842, "b": 4.729, "c": 6.748, "alpha": 87.86, "beta": 67.92, "gamma": 88.48}, "sites": [["Ga", "2i", 0.1981, 0.38, 0.0947], ["Al", "2i", 0.3001, 0.8878, 0.9044], ["Bi", "2i", 0.2814, 0.7431, 0.4787]], "relaxed_in": "r²SCAN", "starting_structure": "a calculated one from the Alexandria database"}, "ground_state": {"method": "r²SCAN", "program": "dft", "energy_above_hull_meV_per_atom": 157, "magnetic_order": "none"}, "notes_on_the_results": {"notes": ["The plasma frequency is 7.93 eV at 21° from [110], 5.79 at 24° from [01−1] and 4.89 at 15° from [1−1−1], with a root mean square of 6.33. On their own k-mesh, these sums have 0.38 states per eV and atom at the Fermi level.", "The resistivity times λ is 9.04 × 10⁻¹⁶ Ω m² at 18° from [110], 15.2 at 24° from [01−1] and 19.7 at 14° from [1−1−1], with a harmonic mean of 13.2."]}, "run_times": {"this_property": ["r²SCAN single point with band energies, 15 runs (6 atoms, 336 k-points): from 6 s (bands at 320 k-points) to 31 s (bands at 2,821 k-points) on 16 vCPUs, summing to 4.5 min.", "BoltzTraP2, band interpolation and Boltzmann transport, 3 runs (6 atoms, 5 bands): from 9 s (246 irreducible k-points) to 21 s (1,964 irreducible k-points) on 4 vCPUs (AMD EPYC), summing to 40 s.", "BoltzTraP2, band interpolation and Boltzmann transport, 2 runs (6 atoms, 5 bands): 66 s (5,942 irreducible k-points) and 13 min (16,927 irreducible k-points) on 32 vCPUs (AMD EPYC).", "Together these used 8.8 vCPU-hours."]}}